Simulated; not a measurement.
{"formula": "YGeS3", "space_group": "P2_1/c", "property": "orbital make-up of the electronic states", "method": {"name": "r²SCAN, with Löwdin's projections of the states", "program": "our DFT code", "known_error": "In our tests on 61 crystals, our DFT code and VASP agreed within 0.05 eV on a centre and 1 point on a share nine times in ten, but another choice of orbitals often changes a share by 10 to 60% of itself, and typically moves a centre by 0.1 eV, or by 0.3 for an early metal's d and 0.7 for a metal's p."}, "notes": ["Our DFT code projects the states on free atoms' orbitals, made orthogonal by Löwdin's method, and our own script averages over energy, so counts and shares are approximate.", "A shell's centre is the mean energy of the middle 80% of its filled states, over all its element's atoms, and its marks are the means around their 10% and 90% points. Its count includes its share of the bonds, so a formally empty shell has one too.", "Energies are from the valence-band top, and states are counted down to −17 eV. A shell may have gaps between its marks, so its centre is a mean and needn't be a level. Weight in a distant band can pull a mark far out, and the centre too.", "The shares of the highest filled and the lowest empty state are means over any states that are degenerate with them. Those within 0.3 eV can differ, since a flatter band nearby can outweigh that state.", "The rest of the states lies in shells that aren't named, such as most elements' outer s, or in no orbital, as between the atoms. Most metals' empty p shells aren't projected on, so their neighbours' counts and shares take in part of that weight.", "The d shell of Y is wide enough to take in part of the neighbours' states, so its weight in the filled states can be too high.", "The remaining notes are on the crystal's structure and ground state.", "The gap in r²SCAN is typically 20 to 30% too narrow, by our tests."], "values": {"filled_shells": {"Y 4d": {"electrons_per_atom": 1.6, "centre_eV": null, "lower_mark_eV": null, "upper_mark_eV": -1.2}, "Ge 4s": {"electrons_per_atom": 1.2, "centre_eV": -9.77, "lower_mark_eV": -14.1, "upper_mark_eV": -4.6}, "Ge 4p": {"electrons_per_atom": 2.3, "centre_eV": null, "lower_mark_eV": null, "upper_mark_eV": -1.4}, "S 3p": {"electrons_per_atom": 4.6, "centre_eV": -2.47, "lower_mark_eV": -4.9, "upper_mark_eV": -0.8}}, "shares_within_0.3_eV_of_the_valence_band_top_percent": {"S 3p": 73, "Ge 4p": 15, "Y 4d": 4, "Ge 4s": 4, "the rest": 4}, "shares_within_0.3_eV_of_the_conduction_band_bottom_percent": {"Y 4d": 54, "S 3p": 16, "Ge 4p": 10, "Ge 4s": 10, "the rest": 10}, "shares_of_the_highest_filled_state_percent": {"S 3p": 80, "Ge 4p": 14, "Ge 4s": 2, "the rest": 3}, "shares_of_the_lowest_empty_state_percent": {"Y 4d": 49, "S 3p": 19, "Ge 4p": 14, "Ge 4s": 11, "the rest": 8}}, "structure": {"cell": {"a": 6.556, "b": 7.114, "c": 11.423, "beta": 123.08}, "sites": [["Y", "4e", 0.2056, 0.1228, 0.2579], ["Ge", "4e", 0.1508, 0.6104, 0.0683], ["S", "4e", 0.0752, 0.1682, 0.9188], ["S", "4e", 0.277, 0.6977, 0.9326], ["S", "4e", 0.4275, 0.03, 0.7632]], "relaxed_in": "r²SCAN", "starting_structure": "a calculated one from the Alexandria database"}, "ground_state": {"method": "r²SCAN", "program": "our DFT code", "energy_above_hull_meV_per_atom": 65, "magnetic_order": "none"}, "notes_on_the_results": {"notes": ["Part of Y 4d lies far down, among the s bands, which pull its lower mark down to −11.9 eV, and can pull its centre too, which comes out at −3.57 eV, so neither is given as a value.", "Part of Ge 4p lies far down, among the s bands, which pull its lower mark down to −12.6 eV, and can pull its centre too, which comes out at −5.80 eV, so neither is given as a value."]}, "run_times": {"this_property": ["Our DFT code, r²SCAN single point with density of states (20 atoms, 48 k-points, 432-point k-mesh for the density of states): 43 s on 16 vCPUs (AMD EPYC)."]}}